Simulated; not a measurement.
{"formula": "As2O3", "space_group": "P2_1/c", "property": "relaxed structure and ground state", "method": {"name": "r²SCAN+D3", "program": "dft", "in_general": "The crystal is relaxed with density functional theory in a plane-wave PAW code, using r²SCAN+D3, with spin. That is r²SCAN, a meta-GGA functional, with the D3(BJ) correction for dispersion forces. DFT starts from a learned potential's guess (PET-MAD or PET-OMat) where that lies near the starting structure, and from the starting structure too where the guess goes far. A few collinear magnetic orders are tried wherever a moment survives, and the relaxation keeps the starting symmetry unless such an order lowers it. All this is at 0 K, for perfectly ordered crystals, without zero-point energy, spin–orbit coupling or a Hubbard U. D3 adds an attraction between pairs of atoms, whose strength goes by their elements and their numbers of neighbours. It is used with Becke–Johnson damping and without its three-body term. D4 has one, but its pair terms differ too, since they depend on charges and have other fitted numbers. In the binding between layers, chains or molecules, that difference outweighed the triples in about half of 38 crystals that we compared. For some elements the pairs' strength can change abruptly with the number of neighbours, which put steps of up to 75 meV per atom in the energies of their measured crystals as we scaled the cells. Such steps turned up with Cr, Mn, Fe, Co, Ni, Ge, Mo, Tc, Ru, Pd, In, Sn, W, Re, Tl and Pb, though seldom with some of them."}, "structure": {"cell": {"a": 4.538, "b": 12.901, "c": 6.705, "beta": 127.87}, "sites": [["As", "4e", 0.1524, 0.1486, 0.147], ["As", "4e", 0.2844, 0.0998, 0.7411], ["O", "4e", -0.0012, 0.6006, 0.6566], ["O", "4e", 0.14, 0.2177, 0.5678], ["O", "4e", 0.314, 0.6404, 0.4513]], "relaxed_in": "r²SCAN+D3", "starting_structure": "a measured one from the Crystallography Open Database", "before_relaxation": {"space_group": "P2_1/c", "cell": {"a": 4.53, "b": 12.99, "c": 6.698, "beta": 128.56}, "sites": [["As", "4e", 0.1459, 0.1496, 0.1416], ["As", "4e", 0.2846, 0.1017, 0.7423], ["O", "4e", 0.01, 0.6025, 0.6613], ["O", "4e", 0.1271, 0.219, 0.5647], ["O", "4e", 0.3156, 0.6381, 0.4608]]}}, "values": {"volume_Å3_per_atom": 15.49, "density_g_per_cm3": 4.24, "formation_energy_eV_per_atom": -1.278, "band_gap_eV": 4.26, "least_direct_gap_eV": 4.43, "magnetic_order": "none"}, "measured": ["Measured at an unlisted temperature: a = 4.530 Å, b = 12.990 Å, c = 6.698 Å and β = 128.56° (Pertlik, Monatshefte für Chemie - Chemical Monthly, 1978; COD 9009693). The relaxed volume is 0.5% larger. In the measured cell, the relaxed fractional coordinates put every atom within 0.07 Å of its measured place."], "notes_on_the_results": {"notes": ["Relaxed As₂O₃: space group P2_1/c, 20 atoms in the primitive cell, 15.49 Å³ per atom, 4.24 g/cm³", "Neighbours: As1 has 3 O (1 at 1.79, 1 at 1.80 and 1 at 1.81 Å) [AsO₃ trigonal pyramid]. As2 has 3 O (1 at 1.78, 1 at 1.79 and 1 at 1.80 Å) [AsO₃ trigonal pyramid]. O1 has 2 As at 1.79 and 1.81 Å (125° apart). O2 has 2 As at 1.78 and 1.80 Å (134° apart). O3 has 2 As at 1.79 and 1.80 Å (125° apart).", "The strongest bonds, judged by their lengths, form layers, and the shortest contact between those is As–O at 3.30 Å.", "Formation energy: −1.278 eV per atom, from grey As (space group R-3m) and O₂ molecules.", "Magnetism: no moments survive from a start with parallel spins.", "Band gap (r²SCAN+D3): 4.26 eV, indirect, from a point near k = (0.09, 0.06, 0.02) to a point near k = (0.37, 0, −0.62). The least direct gap is 4.43 eV, at a point near k = (0.32, 0, −0.59). Here k is in the reciprocal axes of the conventional cell."]}, "run_times": {"this_calculation": ["r²SCAN+D3 single point (20 atoms, 30 k-points, spin-polarised): 46 s on 4 vCPUs (AMD EPYC).", "r²SCAN+D3 relaxation, 2 runs (20 atoms): 12 s (120 k-points, 2 steps) and 39 s (30 k-points, 11 steps) on 16 vCPUs (AMD EPYC).", "r²SCAN+D3 single point with band energies, 3 runs (20 atoms, 30 k-points): from 7 s (bands at 35 k-points) to 12 s (bands at 83 k-points) on 16 vCPUs (AMD EPYC), summing to 27 s.", "s-dftd3, D3 dispersion energies at several volumes (20 atoms): 1 s on 4 vCPUs (AMD EPYC).", "Together these used 24 vCPU-minutes."]}}